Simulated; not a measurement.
{"formula": "MgAu4Ga", "space_group": "Cmmm", "property": "plasma frequency and Fermi velocity", "method": {"name": "r²SCAN", "program": "The DFT code and BoltzTraP2 26.3.1", "known_error": "In our tests on 28 metals, its plasma frequencies missed the measured ones by 13% in the median and were mostly too high, most of all in the magnets Fe and FeSn, at 1.7 and 2.6 times the measured."}, "notes": ["BoltzTraP2 interpolated the bands from 345 irreducible k-points. The sums over the Fermi surface are at 300 K, without spin–orbit coupling. The plasma frequency is Drude's, unscreened. All electrons are taken to have one mean free path λ, which isn't calculated. Correlations that make electrons heavier are left out."], "structure": {"cell": {"a": 4.784, "b": 8.945, "c": 4.809}, "sites": [["Mg", "2a", 0, 0, 0], ["Au", "4i", 0, 0.3412, 0], ["Au", "4j", 0, 0.1586, 0.5], ["Ga", "2c", 0.5, 0, 0.5]], "relaxed_in": "r²SCAN", "starting_structure": "a calculated one from the Alexandria database"}, "values": {"plasma_frequency_eV": 7.71, "rms_fermi_velocity_1e5_m_per_s": 12.1, "resistivity_times_mean_free_path_1e-16_ohm_m2": 10.2, "lowest_plasma_frequency_eV": 7.14, "highest_plasma_frequency_eV": 8.19, "resistivity_times_mean_free_path_along_best_axis_1e-16_ohm_m2": 8.97, "resistivity_times_mean_free_path_along_worst_axis_1e-16_ohm_m2": 12.1}, "ground_state": {"method": "r²SCAN", "program": "dft", "energy_above_hull_meV_per_atom": 58, "magnetic_order": "none"}, "notes_on_the_results": {"notes": ["The plasma frequency is 8.19 eV along c, 7.78 along a and 7.14 along b, with a root mean square of 7.71. On their own k-mesh, these sums have 0.26 states per eV and atom at the Fermi level.", "The resistivity times λ is 8.97 × 10⁻¹⁶ Ω m² along c, 9.99 along a and 12.1 along b, with a harmonic mean of 10.2."]}, "run_times": {"this_property": ["r²SCAN single point with band energies (6 atoms, 448 k-points, bands at 138 k-points): 14 s on 4 vCPUs (AMD EPYC).", "r²SCAN single point with band energies, 2 runs (6 atoms, 448 k-points): 7 s (bands at 345 k-points) and 8 s (bands at 320 k-points) on 16 vCPUs (AMD EPYC).", "BoltzTraP2, band interpolation and Boltzmann transport, 2 runs (6 atoms, 4 bands): 8 s (138 irreducible k-points) and 9 s (345 irreducible k-points) on 4 vCPUs (Intel Xeon).", "Together these used 6.1 vCPU-minutes."]}}